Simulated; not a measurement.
{"formula": "Pb", "space_group": "Fm-3m", "property": "the elastic constants, and the bulk, shear and Young's moduli", "method": {"name": "small strains, starting from the crystal as relaxed in vdW-DF-cx", "program": "VASP 6.6.1", "run_in": "vdW-DF-cx", "as_run": ["VASP strained the relaxed crystal, in vdW-DF-cx."], "in_general": "The cell is strained slightly along each independent direction, its atoms are relaxed, and the elastic constants are read from the stresses, in the ground state's own method and magnetic order. The moduli are Hill's means for a dense polycrystal at 0 K. They say how a perfect crystal gives at first, and nothing of when it yields or breaks. Our DFT code, VASP or ABINIT gives the forces and stresses, and our own scripts fit the constants to them. Outside our DFT code they also relax the atoms, and they correct VASP's stress for its cutoff."}, "notes": ["VASP strained the relaxed crystal, in vdW-DF-cx."], "caution": "Some of these results are doubtful; see the notes after them.", "values": {"bulk_modulus_in_GPa": 47, "shear_modulus_in_GPa": 13, "Young's_modulus_in_GPa": 36}, "structure": {"cell": {"a": 4.942}, "sites": [["Pb", "4a", 0, 0, 0]], "relaxed_in": "vdW-DF-cx", "starting_structure": "a measured one from the Crystallography Open Database"}, "notes_on_the_results": {"notes": ["Elastic constants in GPa (atoms relaxed under strains of about 2%): C₁₁ = 55.9, C₁₂ = 43.2, C₄₄ = 21.0.", "A polycrystal, by Hill's mean: bulk modulus 47.4 GPa, shear modulus 13.1 GPa, Young's modulus 35.9 GPa, Poisson's ratio 0.37. The crystal is so anisotropic that the mean is only a rough guide, since Reuss's and Voigt's bounds put the shear modulus between 10.9 and 15.2 GPa."]}, "run_times": {"this_calculation": ["The learned potential PET-OMat, finite-difference Hessian to precondition DFT's relaxation, 2 runs (1 atom): 1 s each on 4 vCPUs (AMD EPYC).", "VASP, vdW-DF-cx relaxation in a fixed cell for the elastic constants, 2 runs (1 atom, 23×23×23 k-mesh, 1 step): 47 to 65 s each on 16 vCPUs (AMD EPYC).", "Together these used 30 vCPU-minutes."]}}